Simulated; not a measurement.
{"formula": "Mn3VSe8", "space_group": "R-3m", "property": "magnetocrystalline anisotropy and orbital moments", "method": {"name": "r²SCAN with spin–orbit coupling, in the projected form, by second variation, summed by tetrahedra, without the spins' canting", "program": "dft", "known_error": "On 20 ferromagnetic metals in our tests, given their measured structures and orders, it had the measured easy direction for 16 and the anisotropy constant within a factor of two for 10, but another order can reverse its sign. r²SCAN has no unique form for spins that can tilt. On 60 random magnets with small cells, in the DFT code but with smearing, older PAW data and coarser k-meshes, the spin–orbit part in its multicollinear form, which we trust less, differed from the projected form's by a median of 21%, and had the other sign for 6."}, "notes": ["These values belong to the calculated collinear order, which may well not be the real one, and another order would have others.", "The anisotropy is for 0 K, and includes the dipolar energy. We haven't tested the orbital moments against measurements.", "An element's sites are numbered as they come in the structure.", "The remaining notes are on the crystal's structure and ground state.", "Without a U, r²SCAN+rVV10 can turn an insulating sulfide or selenide with moments into a metal, as r²SCAN did GaV₄S₈ in our tests, though most such metals had no gap in HSE06 either.", "r²SCAN+rVV10 can give a metal moments that are too large, or that the real one lacks, and can choose the wrong order."], "values": {"anisotropy_constant_MJ_per_m3": -1.37, "anisotropy_energy_meV_per_magnetic_atom": -0.55, "easy_plane_at_right_angles_to": "c", "direction_is_clear_of_the_k_point_error": true, "field_that_turns_it_out_of_the_plane_T": 7.5, "spin_magnetisation_T": 0.46, "orbital_moments_μB": {"spins along c": {"Mn": 0.029, "V": -0.031, "Se1": 0.011, "Se2": 0.01}, "spins along a": {"Mn": 0.027, "V": -0.038, "Se1": 0.014, "Se2": 0.016}}}, "structure": {"cell": {"a": 7.033, "c": 18.01}, "sites": [["Mn", "9d", 0.5, 0, 0.5], ["V", "3b", 0, 0, 0.5], ["Se", "6c", 0, 0, 0.2459], ["Se", "18h", 0.1658, 0.8342, 0.0868]], "relaxed_in": "r²SCAN+rVV10", "starting_structure": "a calculated one from the Alexandria database"}, "ground_state": {"method": "r²SCAN+rVV10", "program": "dft", "energy_above_hull_meV_per_atom": 14, "magnetic_order": "ferromagnetic"}, "notes_on_the_results": {"notes": ["Spin–orbit coupling is added to the collinear state by second variation. In r²SCAN the spin moments within atomic spheres are Mn 3.30, V 1.46, Se1 −0.18, Se2 −0.18 μB. The magnetic atoms are taken to be those of Mn and V.", "The spins lie in the plane at right angles to c. Along c they cost 0.55 meV per magnetic atom more, so K = −1.37 MJ/m³, to within about 0.10 from the k-points and how they are summed.", "In meV per magnetic atom, the energy along a less that along c is made of −0.43 from spin–orbit coupling in second variation with smearing, −0.08 from removing the smearing and −0.04 from the dipolar fields between the atoms (without a sample's shape). Half the change in each element's spin–orbit energy is Mn −0.05, V −0.01, Se −0.35. That splits what two elements cause together equally between them, and would add up to the first part if second order were exact.", "Orbital moments are means over a site's atoms, projected on orthogonalised (Löwdin) atomic orbitals, in second variation, and positive where parallel to the atom's spin.", "As a magnet it has no easy axis, and so no magnetic hardness.", "The dipolar part is summed over the spin density of the run without spin–orbit coupling. It leaves out each atom's field on itself, taking an atom to be all the points that lie nearest to it.", "In its projected form, r²SCAN sees the spin density only along the direction that is being tested, so a tilt of the spins away from that direction has no exchange field. Symmetry lets the spins cant when they lie along some of these directions. The projected form leaves out the energy of that canting, which can exceed the whole anisotropy, and reverse its sign.", "The finest k-mesh has 5,292 points. The directions' energies are summed on it by tetrahedra, which have no smearing but converge more slowly with the k-mesh. The density, the spin and orbital moments and the elements' shares have a Gaussian smearing of 0.1 eV. The PAW data and the cutoff, of 528 eV, are the defaults of the DFT code."]}, "run_times": {"this_property": ["r²SCAN single point (12 atoms, 196 k-points, spin-polarised): 29 s on 8 vCPUs (Intel Xeon).", "NumPy and SciPy, dipolar sum over the spin density: 9 s on 8 vCPUs (Intel Xeon).", "r²SCAN single point with force-theorem magnetic anisotropy, continued from the converged state, 2 runs (12 atoms, 196 k-points, spin-polarised): 4.7 min (1,568-point k-mesh for the non-self-consistent bands) and 10 min (5,292-point k-mesh for the non-self-consistent bands) on 8 vCPUs (Intel Xeon).", "Together these used 2.0 vCPU-hours."]}}